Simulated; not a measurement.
{"formula": "Ba4SnP4", "space_group": "P4_2/nmc", "property": "dielectric response", "method": {"name": "r²SCAN perturbation theory for the field, and r²SCAN+rVV10 finite displacements for the vibrations, at 0 K", "program": "dft", "known_error": "In our tests against measurements, in r²SCAN, electronic permittivities of main-group and closed-shell compounds were typically 4% too high (65 crystals), and static ones under 20 were 4% off (85, mostly measured at room temperature)."}, "notes": ["In our tests on crystals that have gaps under 1.5 eV and no Pb or Bi, the electronic permittivity was up to 40% off.", "The indices and the reflectance, at normal incidence, hold well below the gap and above the vibrations, and the polarisability is by Clausius and Mossotti's relation. A single permittivity is a mean over directions, and the single index and the reflectance follow from the mean electronic permittivity. The principal indices are listed lowest first, and the birefringence is their spread.", "Tensors have x along a and y in the plane of a and b, and a Born tensor is that of the atom at its site's listed position, with a row for each direction of the field.", "The listed frequencies are harmonic, at Γ and transverse, with each degenerate set given once. Stability away from Γ wasn't calculated.", "The values leave out spin–orbit coupling."], "caution": "Some of these results are doubtful; see the notes after them.", "values": {"static_permittivity": 19.5, "electronic_permittivity": 7.83, "ionic_permittivity": 11.7, "refractive_index": 2.8, "principal_refractive_indices": [2.795, 2.801, 2.801], "birefringence": 0.005, "reflectance_below_the_gap": 0.224, "electronic_polarisability_Å3_per_formula_unit": 49.0, "static_permittivity_tensor": [[18.6, 0, 0], [0, 18.6, 0], [0, 0, 21.3]], "electronic_permittivity_tensor": [[7.84, 0, 0], [0, 7.84, 0], [0, 0, 7.81]], "born_charges_e": [{"site": "Ba", "mean": 2.63, "tensor": [[2.73, 0, 0], [0, 2.48, -0.02], [0, 0.72, 2.67]]}, {"site": "Sn", "mean": 2.37, "tensor": [[2.29, 0, 0], [0, 2.29, 0], [0, 0, 2.53]]}, {"site": "P", "mean": -3.22, "tensor": [[-2.5, 0, 0], [0, -3.86, -0.46], [0, -0.38, -3.31]]}], "infrared_active_frequencies_cm-1": [60, 66, 87, 120, 127, 129, 163, 169, 289, 309], "permittivity_that_each_adds": [1.05, 0.61, 0.1, 2.09, 3.63, 0.21, 2.27, 0.57, 0.95, 0.2], "other_optical_frequencies_cm-1": [50, 56, 58, 61, 63, 69, 72, 75, 87, 93, 93, 107, 112, 120, 130, 132, 133, 146, 158, 163, 170, 180, 180, 200, 286, 290, 307, 316], "highest_polar_longitudinal_frequency_cm-1": 327}, "structure": {"origin_choice": 2, "cell": {"a": 9.259, "c": 6.888}, "sites": [["Ba", "8g", 0.25, 0.021, 0.5767], ["Sn", "2a", 0.75, 0.25, 0.75], ["P", "8g", 0.25, 0.5231, 0.0434]], "relaxed_in": "r²SCAN+rVV10", "starting_structure": "a calculated one from the Alexandria database"}, "ground_state": {"method": "r²SCAN+rVV10", "program": "dft", "energy_above_hull_meV_per_atom": 32, "magnetic_order": "none"}, "notes_on_the_results": {"notes": ["The least direct gap is only 0.63 eV in r²SCAN+rVV10, whose gaps are usually too narrow, so the electronic permittivity and the figures that grow with it may be too large. In our tests r²SCAN's ε∞ was 7% above measurement in GaAs, but 29% in Cu₂O, whose band edge has d states.", "Of the 11.7 that the ions add to the mean permittivity, 3.63 comes from the vibration at 127 cm⁻¹ (kinetic energy 51% P and 40% Ba), 2.27 from that at 163 cm⁻¹ (83% P and 14% Sn) and 2.09 from that at 120 cm⁻¹ (34% P, 34% Ba and 31% Sn). The lowest vibration that adds 0.1 or more is at 60 cm⁻¹ (82% Ba and 12% P), and adds 1.06. The polar vibrations' mean frequency, weighted by what each adds and taken over inverse squares, is 111 cm⁻¹.", "The lowest optical vibration's kinetic energy is 92% Ba, and the highest one's 99% P.", "The structure's symmetry forbids piezoelectricity.", "The remaining notes are on the crystal's structure and ground state.", "At its size, the gap in r²SCAN+rVV10 is typically 20 to 40% too narrow, by our tests, and can be under half the real one."]}, "run_times": {"this_property": ["r²SCAN+rVV10 finite-difference Γ-point phonons with their ground state (18 atoms, 72 k-points): 3.0 min on 16 vCPUs (Intel Xeon).", "r²SCAN DFPT permittivity and Born charges with their ground state (18 atoms, 72 k-points, further k-points of its own for the field's response): 67 s on 16 vCPUs (AMD EPYC).", "Together these used 66 vCPU-minutes."]}}